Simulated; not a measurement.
{"series": "Exchange of hydroxide, oxide or water for H₂PO₂⁻, and a proton, to give M(IV) with 1 × hypophosphite, at a net charge of 0", "what_changes": "the element M", "about": "These values are gathered from the members' own records, and the series may have further members that aren't given here. A pair of members is compared in the methods that have both. The methods disagree on it if two put it in opposite orders, each by more than any stated margin, and it's otherwise too close to tell if one is within that margin. Signs are counted likewise. A percentage is null where the mean size is within the margin. Agreement between methods doesn't show that they're right.", "quantities": [{"quantity": "log₁₀ K of exchange, with 12 outer waters", "methods_and_checks": ["Single points in def2-TZVPD and SMD water, with any CCSD(T) in a local approximation (DLPNO) and near its basis limit, on B3LYP-D4's structures and vibrations of the lowest forms that a learned potential proposed, at 25 °C. Any CCSD(T) has ωB97M-V's outer waters. All methods share their arrangements, which scatter by about 6 kJ/mol a solute, so small differences between members may be chance. We found too few measured constants of this sort to check it. As a rough guide, this is the check of our binding constants. Against 553 binding constants that were measured, or follow from measured constants, ωB97M-V's values with 12 outer waters were 2.5 powers of ten off on average (50% of their mean size), with a mean error of +1.8.", {"for": ["Ti"], "about": "The local approximation can err more for a metal's oxo ions than for other species. On seven such reactions it was within 0.04 eV of canonical CCSD(T) for four, and off by 1.0, 2.2 and 2.3 powers of ten for the rest, the last being for HMnO₄'s pKa with no outer waters, which it puts at −2.0 against the canonical −4.3 (about 50% off)."}], "members": [{"member": "Ti", "note": "[Ti(OH)₄(H₂O)₂] + H₂PO₂⁻ + H⁺ ⇌ [Ti(H₂PO₂)(OH)₃(H₂O)₂] + H₂O.", "ωB97M-V": 9.5, "PBE0-D3(BJ)": 8.3, "r²SCAN-D4": 6.9, "CCSD(T)": 10.6}, {"member": "Zr", "note": "[Zr(OH)₄(H₂O)₂] + H₂PO₂⁻ + H⁺ ⇌ [Zr(H₂PO₂)(OH)₃(H₂O)₂] + H₂O.", "ωB97M-V": 10.8, "PBE0-D3(BJ)": 9.9, "r²SCAN-D4": 8.6, "CCSD(T)": 11.6}, {"member": "Hf", "note": "[Hf(OH)₄(H₂O)₂] + H₂PO₂⁻ + H⁺ ⇌ [Hf(H₂PO₂)(OH)₃(H₂O)₂] + H₂O.", "ωB97M-V": 7.9, "PBE0-D3(BJ)": 7.0, "r²SCAN-D4": 5.8, "CCSD(T)": 8.5}], "agreement": {"margin": 0.5, "all methods": {"on_each_member's_sign": {"agree": 3, "disagree": 0}, "on_each_pair's_order": {"agree": 3, "disagree": 0}}, "PBE0-D3(BJ) against ωB97M-V": {"on_each_member's_sign": {"agree": 3, "disagree": 0}, "on_each_pair's_order": {"agree": 3, "disagree": 0}, "mean_difference": -1.0, "mean_absolute_difference_as_percent_of_the_mean_size": 10.6, "mean_absolute_difference_in_changes_between_members_as_percent_of_their_mean_size": 10.3}, "r²SCAN-D4 against ωB97M-V": {"on_each_member's_sign": {"agree": 3, "disagree": 0}, "on_each_pair's_order": {"agree": 3, "disagree": 0}, "mean_difference": -2.3, "mean_absolute_difference_as_percent_of_the_mean_size": 24.5, "mean_absolute_difference_in_changes_between_members_as_percent_of_their_mean_size": 17.2}, "CCSD(T) against ωB97M-V": {"on_each_member's_sign": {"agree": 3, "disagree": 0}, "on_each_pair's_order": {"agree": 3, "disagree": 0}, "mean_difference": 0.833, "mean_absolute_difference_as_percent_of_the_mean_size": 8.9, "mean_absolute_difference_in_changes_between_members_as_percent_of_their_mean_size": 17.2}}}, {"quantity": "log₁₀ K of exchange, with no outer waters", "methods_and_checks": ["Single points in def2-TZVPD and SMD water, with any CCSD(T) in a local approximation (DLPNO) and near its basis limit, on B3LYP-D4's structures and vibrations of the lowest forms that a learned potential proposed, at 25 °C. Each species' form was chosen by ωB97M-V, allowing for outer waters, and so needn't be its lowest without them, or in another method. We found too few measured constants of this sort to check it. As a rough guide, this is the check of our binding constants. Against 553 binding constants that were measured, or follow from measured constants, ωB97M-V's values with no outer waters were 9.3 powers of ten off on average (185% of their mean size), with a mean error of +9.3.", {"for": ["Ti"], "about": "The local approximation can err more for a metal's oxo ions than for other species. On seven such reactions it was within 0.04 eV of canonical CCSD(T) for four, and off by 1.0, 2.2 and 2.3 powers of ten for the rest, the last being for HMnO₄'s pKa with no outer waters, which it puts at −2.0 against the canonical −4.3 (about 50% off)."}], "members": [{"member": "Ti", "note": "[Ti(OH)₄(H₂O)₂] + H₂PO₂⁻ + H⁺ ⇌ [Ti(H₂PO₂)(OH)₃(H₂O)₂] + H₂O.", "ωB97M-V": 10.0, "PBE0-D3(BJ)": 12.9, "r²SCAN-D4": 11.4, "LC-ωPBE-D3(BJ)": 13.3, "CCSD(T)": 12.8}, {"member": "Zr", "note": "[Zr(OH)₄(H₂O)₂] + H₂PO₂⁻ + H⁺ ⇌ [Zr(H₂PO₂)(OH)₃(H₂O)₂] + H₂O.", "ωB97M-V": 11.8, "PBE0-D3(BJ)": 14.8, "r²SCAN-D4": 13.3, "LC-ωPBE-D3(BJ)": 15.0, "CCSD(T)": 14.2}, {"member": "Hf", "note": "[Hf(OH)₄(H₂O)₂] + H₂PO₂⁻ + H⁺ ⇌ [Hf(H₂PO₂)(OH)₃(H₂O)₂] + H₂O.", "ωB97M-V": 11.4, "PBE0-D3(BJ)": 14.3, "r²SCAN-D4": 12.7, "LC-ωPBE-D3(BJ)": 14.6, "CCSD(T)": 13.7}], "agreement": {"margin": 0.5, "all methods": {"on_each_member's_sign": {"agree": 3, "disagree": 0}, "on_each_pair's_order": {"agree": 2, "disagree": 0, "too_close_to_tell": 1}}, "PBE0-D3(BJ) against ωB97M-V": {"on_each_member's_sign": {"agree": 3, "disagree": 0}, "on_each_pair's_order": {"agree": 2, "disagree": 0, "too_close_to_tell": 1}, "mean_difference": 2.93, "mean_absolute_difference_as_percent_of_the_mean_size": 26.5, "mean_absolute_difference_in_changes_between_members_as_percent_of_their_mean_size": 5.6}, "r²SCAN-D4 against ωB97M-V": {"on_each_member's_sign": {"agree": 3, "disagree": 0}, "on_each_pair's_order": {"agree": 2, "disagree": 0, "too_close_to_tell": 1}, "mean_difference": 1.4, "mean_absolute_difference_as_percent_of_the_mean_size": 12.7, "mean_absolute_difference_in_changes_between_members_as_percent_of_their_mean_size": 11.1}, "LC-ωPBE-D3(BJ) against ωB97M-V": {"on_each_member's_sign": {"agree": 3, "disagree": 0}, "on_each_pair's_order": {"agree": 2, "disagree": 0, "too_close_to_tell": 1}, "mean_difference": 3.23, "mean_absolute_difference_as_percent_of_the_mean_size": 29.2, "mean_absolute_difference_in_changes_between_members_as_percent_of_their_mean_size": 5.6}, "CCSD(T) against ωB97M-V": {"on_each_member's_sign": {"agree": 3, "disagree": 0}, "on_each_pair's_order": {"agree": 2, "disagree": 0, "too_close_to_tell": 1}, "mean_difference": 2.5, "mean_absolute_difference_as_percent_of_the_mean_size": 22.6, "mean_absolute_difference_in_changes_between_members_as_percent_of_their_mean_size": 27.8}}}, {"quantity": "the product's shortest bond from the centre to that ligand, in Å", "methods_and_checks": ["B3LYP-D4 in C-PCM water, with no outer waters. Each species' form was chosen by ωB97M-V, allowing for outer waters, and so needn't be its lowest without them, or in another method."], "members": [{"member": "Ti", "note": "In [Ti(H₂PO₂)(OH)₃(H₂O)₂].", "B3LYP-D4": 2.005}, {"member": "Zr", "note": "In [Zr(H₂PO₂)(OH)₃(H₂O)₂].", "B3LYP-D4": 2.144}, {"member": "Hf", "note": "In [Hf(H₂PO₂)(OH)₃(H₂O)₂].", "B3LYP-D4": 2.138}]}]}